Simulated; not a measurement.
{"formula": "Sr5Mn3O12F", "space_group": "P6_3/m", "property": "refractive index and optical absorption", "method": {"name": "r²SCAN+U by independent particles, moved to HSE06's gap, without excitons, local fields, phonons or spin–orbit coupling", "program": "dft", "known_error": "We have no test on magnets, and in our tests on 54 other crystals with direct gaps over 1.2 eV, it missed the refractive index measured below the gap by 3% on average."}, "notes": ["In a magnet one shift for all transitions is crude, and those within an ion's own shell, which colour many such crystals, are missing.", "The onsets share the error of HSE06's gap. In our tests on 44 magnetic insulators of 3d metals, HSE06 missed the measured gap, mostly an edge of absorption, by 0.7 eV on average, and was usually too wide.", "Coordinates of k are in the reciprocal axes of the conventional cell.", "The remaining notes are on the crystal's structure and ground state.", "In our tests on oxides, the gap in r²SCAN with a U missed measured ones by 0.5 eV on average, and was about as often too wide as too narrow.", "r²SCAN+U can choose the wrong magnetic order, or give one to a crystal that really has none."], "caution": "The crystal's structure or ground state is in some doubt; see the notes after the results.", "values": {"refractive_index_at_long_wavelengths": 1.9, "electronic_permittivity": 3.61, "refractive_index_at_589_nm": 1.96, "refractive_index_at_589_nm_by_polarisation": {"across c": 1.96, "along c": 1.95}, "birefringence_at_long_wavelengths": 0.004, "birefringence_at_589_nm": 0.002, "abbe_number": 21, "onset_of_direct_absorption_at_1_per_μm_eV": 3.57, "onset_above_band_gap_eV": 0.0, "onset_of_direct_absorption_at_10_per_μm_eV": 3.74, "direct_absorption_at_589_nm_per_μm": 0, "efficiency_of_an_ideal_solar_cell_0.5_μm_thick_by_direct_absorption_percent": 1.0}, "structure": {"cell": {"a": 9.925, "c": 7.433}, "sites": [["Sr", "4f", "1/3", "2/3", 0.0017], ["Sr", "6h", 0.2508, 0.011, 0.25], ["Mn", "6h", 0.0304, 0.6321, 0.25], ["O", "6h", 0.126, 0.5307, 0.25], ["O", "6h", 0.482, 0.3169, 0.25], ["O", "12i", 0.0934, 0.7506, 0.0695], ["F", "2a", 0, 0, 0.25]], "relaxed_in": "r²SCAN+U (U = 1.7 eV on Mn)", "starting_structure": "a guess, made by putting other elements into another crystal's structure, and relaxing or resizing it with learned potentials"}, "ground_state": {"method": "r²SCAN+U", "program": "dft", "energy_above_hull_meV_per_atom": 4, "magnetic_order": "ferromagnetic", "kind_of_order_is_decided_in_this_method": false}, "notes_on_the_results": {"notes": ["Every transition is moved up by 1.44 eV, which makes the least direct gap 3.57 eV, as in HSE06. That is also its band gap.", "The transition across r²SCAN+U's least direct gap, at a point near k = (0.07, 0.13, 0), is weak: its Kane energy 2|p|²/m is 0.15 eV, as a mean over polarisations (0.00 across c and 0.45 along c). That is summed over the 2 transitions within about 0.03 eV of the lowest. The first transition at that point whose mean Kane energy is 1 eV or more lies 2.07 eV higher.", "The polarisations' onsets lie close together: their spread, from where one reaches 1 per μm to where all do, is 0.07 eV.", "Up to 11 eV, the mean ε₂, smoothed by 0.1 eV, has peaks of 1.9 at 4.0 eV, 4.3 at 6.6 eV, 5.1 at 7.7 eV and 4.3 at 8.7 eV.", "The remaining notes are on the crystal's structure and ground state.", "The magnetic order is undecided, since the lowest states are too close to rank with confidence.", "The gap depends on the order: in r²SCAN+U and on the same k-points, another state, with opposed spins and no net moment, has a gap that is 0.07 eV wider."]}, "run_times": {"this_property": ["HSE06 single point with band energies (42 atoms, 3×3×3 k-mesh, bands at 5 k-points, spin-polarised): 4.3 min on 32 vCPUs (Intel Xeon).", "r²SCAN+U single point with independent-particle optics (42 atoms, 80 k-points, 392 bands, k·p interpolation between the k-points, spin-polarised): 2.3 min on 16 vCPUs (AMD EPYC).", "r²SCAN+U single point with independent-particle optics (42 atoms, 80 k-points, 1 k-point for the optics, 141 empty bands, spin-polarised): 1.7 min on 16 vCPUs (AMD EPYC).", "Together these used 3.4 vCPU-hours."]}}